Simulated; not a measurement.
{"formula": "La6SbP2Te3", "space_group": "C2/m", "property": "Mössbauer parameters", "of": {"nucleus": "121Sb"}, "method": {"name": "r²SCAN+rVV10", "program": "our DFT code", "known_error": "In our tests its isomer shifts missed 16 measured ones by 0.5 mm/s on average, and its quadrupole couplings missed 83 measured ones of various elements, three of them Sb's, by 10% in the median."}, "notes": ["The parameters are for atoms at rest. Velocities are for the γ ray of 37.13 keV. The coupling is eQVzz, for the ground level's tabulated quadrupole moment Q of −543 mb (Stone, IAEA, INDC(NDS)-0833, 2021).", "The isomer shift is against InSb, from the density at the nucleus by a straight line that is fitted to the measured shifts of 16 sites. In our tests that line put InSb itself at +0.47 mm/s, and not at zero. How well it ranks similar crystals hasn't been tested.", "Spin–orbit coupling is left out, which can move the gradients at and beside Sb and Te. In our tests it moved some heavy elements' by next to nothing, and Bi's in Bi₂Se₃ by over half."], "values": {"sites": {"Sb": {"isomer_shift_mm_per_s": 1.14, "quadrupole_coupling_mm_per_s": -1.06, "Vzz_1e21_V_per_m2": 2.42, "asymmetry": 0.22, "Vzz_axis": "at 68° to its shortest bond (to La)"}}}, "structure": {"cell": {"a": 19.641, "b": 4.435, "c": 9.053, "beta": 104.54}, "sites": [["La", "4i", 0.1684, 0, 0.1115], ["La", "4i", 0.1749, 0, 0.566], ["La", "4i", 0.488, 0, 0.7468], ["Sb", "2a", 0, 0, 0], ["P", "4i", 0.3313, 0, 0.6641], ["Te", "2c", 0, 0, 0.5], ["Te", "4i", 0.3374, 0, 0.1667]], "relaxed_in": "r²SCAN+rVV10", "starting_structure": "a calculated one from the Alexandria database"}, "ground_state": {"method": "r²SCAN+rVV10", "program": "our DFT code", "energy_above_hull_meV_per_atom": 13, "magnetic_order": "none"}, "repeats": [{"of": "a Mössbauer calculation", "report": ["Mössbauer parameters of ¹²¹Sb, by VASP in r²SCAN+rVV10, for the crystal at rest and without moments. Every atom is held where it was in our DFT code's calculation of the quadrupole splitting.", "Sb: quadrupole coupling eQVzz −1.08 mm/s, from Vzz = +2.47 at 69° to its shortest bond (to La) and η = 0.23.", "Vzz is in 10²¹ V/m², and the coupling is for Q = −543 mb.", "Spin–orbit coupling is left out, which can move the gradients at and beside Sb and Te.", "By ABINIT in r²SCAN, with every atom held where it was in our DFT code's calculation, the isomer shift of ¹²¹Sb is +1.41 mm/s at Sb. ABINIT freezes the core electrons, so it has a straight-line calibration of its own, which misses 16 measured sites by 0.62 mm/s on average.", "ABINIT's shift is for our DFT code's structure, and comes from a line of its own, fitted to nearly the same measured crystals. It leaves out the dispersion correction. The number of sites follows from the structure, which the repeat holds, so it isn't checked."]}], "notes_on_the_results": {"notes": ["By Löwdin's projections, Sb's valence shell holds 1.50 s and 3.88 p electrons, of which the p orbital along the axis of Vzz holds 1.30 electrons, and the two across it 1.29 each on average. These counts move charge from anions to cations, so they compare only between sites with like neighbours, and to about 0.03 electron. In our tests an imbalance of under 0.2 electron followed the gradient poorly. In a few test crystals an s electron was worth about −19 mm/s of shift, and a p electron +1."]}, "run_times": {"this_property": ["Our DFT code, r²SCAN+rVV10 single point with electric field gradients, 2 runs (12 atoms): 24 s (270 k-points) and 36 s (525 k-points) on 16 vCPUs (AMD EPYC).", "Our DFT code, r²SCAN+rVV10 single point (12 atoms, 270 k-points): 30 s on 16 vCPUs (AMD EPYC).", "Together these used 24 vCPU-minutes."]}}